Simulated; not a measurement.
{"formula": "SrBiF5", "space_group": "C2/c", "property": "large polarons", "method": {"name": "r²SCAN, by Fröhlich's model and Feynman's solution of it, from the band masses, the Born charges and the vibrations at Γ", "program": "dft", "known_error": "In our tests on six simple semiconductors and halides, the electrons' coupling lay within 20% of the value that follows from measurements in five (listed by Devreese, arXiv:cond-mat/0004497) and was half of it in CuCl (whose measured phonon we took from memory), and holes, edges of d or f bands and compounds of Pb, Bi or Po weren't tested."}, "notes": ["The values leave out spin–orbit coupling.", "The remaining notes are on the crystal's structure and ground state.", "Without spin–orbit coupling, the gap in r²SCAN of a compound of Pb, Bi or Po can be far wider than the real one, as it is in PbTe and Bi₂Te₃.", "With spin–orbit coupling a gap in r²SCAN is usually too narrow, so it needn't be nearer the real one than the gap without."], "caution": "Some of these results are doubtful; see the notes after them.", "values": {"electron_frohlich_coupling": null, "electron_polaron_binding_meV": null, "electron_polaron_mass_m_e": null, "hole_frohlich_coupling": null, "hole_polaron_binding_meV": null, "hole_polaron_mass_m_e": null, "mean_longitudinal_polar_phonon_meV": null}, "structure": {"cell": {"a": 4.363, "b": 16.026, "c": 5.783, "beta": 92.67}, "sites": [["Sr", "4e", 0, 0.179, 0.25], ["Bi", "4e", 0, 0.4225, 0.25], ["F", "4e", 0, 0.8689, 0.25], ["F", "8f", 0.0069, 0.3076, 0.9949], ["F", "8f", 0.2439, 0.4582, 0.6082]], "relaxed_in": "r²SCAN", "starting_structure": "a calculated one, made by putting other elements into a structure from the Materials Project or the Crystallography Open Database and relaxing it with the learned potential PET-OMat"}, "ground_state": {"method": "r²SCAN", "program": "dft", "energy_above_hull_meV_per_atom": 21, "magnetic_order": "none"}, "notes_on_the_results": {"notes": ["A vibration at Γ is imaginary, at 29i cm⁻¹, so the crystal would distort. That vibration's kinetic energy is 59% F and 38% Sr. The model can't be solved with that vibration. ε∞, which doesn't depend on the vibrations, is 2.82."]}, "run_times": {"this_property": ["r²SCAN DFPT Γ-point phonons, permittivity and Born charges with their ground state (14 atoms, 48 k-points, further k-points of its own for the field's response): 34 s on 16 vCPUs (AMD EPYC).", "r²SCAN single point with band energies (14 atoms, 48 k-points, bands at 189 k-points): 8 s on 16 vCPUs (AMD EPYC).", "Together these used 11 vCPU-minutes."]}}